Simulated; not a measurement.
{"formula": "LaRu2As2", "space_group": "I4/mmm", "property": "Bader charges", "method": {"name": "r²SCAN, with Bader's analysis of the density", "program": "our DFT code", "known_error": "In our tests on over 100 crystals, our DFT code's and VASP's mean charges of an element differed by 0.01 e in the median, and by about 0.3 e at most, in perchlorates, where our DFT code's match a calculation with all the electrons."}, "notes": ["A Bader charge is not an oxidation state: in a salt it's usually smaller, and in an alloy it also counts how the atoms share the space.", "Our own script averages the atoms' charges, and gives any maximum of the density on a bond between two like atoms of a non-metal or metalloid to those atoms.", "Electrons between the atoms, as in an electride, count as an atom's unless the density has a maximum there."], "values": {"mean_charges_e": {"La": 1.58, "Ru": -0.31, "As": -0.47}, "mean_basin_volumes_Å3": {"La": 22.0, "Ru": 17.7, "As": 19.0}}, "structure": {"cell": {"a": 4.176, "c": 10.943}, "sites": [["La", "2a", 0, 0, 0], ["Ru", "4d", 0, 0.5, 0.25], ["As", "4e", 0, 0, 0.362]], "relaxed_in": "r²SCAN", "starting_structure": "a calculated one from the Materials Project"}, "ground_state": {"method": "r²SCAN", "program": "our DFT code", "energy_above_hull_meV_per_atom": 8, "magnetic_order": "none"}, "run_times": {"this_property": ["Our DFT code, r²SCAN single point with Bader charges (5 atoms, 864 k-points): 8 s on 4 vCPUs (AMD EPYC)."]}}